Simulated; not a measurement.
{"formula": "SrIrPdGaSn", "space_group": "P4/nmm", "property": "Mössbauer parameters", "of": {"nucleus": "193Ir"}, "method": {"name": "r²SCAN", "program": "dft", "known_error": "These runs use's own PAW data, which differ from the ground state's."}, "notes": ["Spin–orbit coupling is left out, which can move the gradients at and beside Ir and Sn. In our tests it moved some heavy elements' by next to nothing, and Bi's in Bi₂Se₃ by over half."], "structure": {"origin_choice": 2, "cell": {"a": 4.565, "c": 10.191}, "sites": [["Sr", "2c", 0.25, 0.25, 0.2585], ["Ir", "2c", 0.25, 0.25, 0.6055], ["Pd", "2a", 0.75, 0.25, 0], ["Ga", "2b", 0.75, 0.25, 0.5], ["Sn", "2c", 0.25, 0.25, 0.8634]], "relaxed_in": "r²SCAN", "starting_structure": "a calculated one from the Open Quantum Materials Database"}, "values": {"sites": {"Ir": {"isomer_shift_mm_per_s": 0.61, "quadrupole_splitting_mm_per_s": -0.87, "Vzz_1e21_V_per_m2": -5.66, "asymmetry": 0, "Vzz_axis": "along c (towards a neighbouring Sn)"}}}, "ground_state": {"method": "r²SCAN", "program": "dft", "energy_above_hull_meV_per_atom": 47, "magnetic_order": "none"}, "notes_on_the_results": {"notes": ["The parameters are for atoms at rest. Velocities are for the γ ray of 73 keV. The splitting has the sign of eQVzz, for the ground level's tabulated quadrupole moment Q of +751 mb (Stone, IAEA, INDC(NDS)-0833, 2021).", "By Löwdin's projections in the DFT code, Ir's d orbitals hold 8.23 electrons, and dxy + dx²−y² − (dxz + dyz)/2 − dz² is −0.02, with z along the axis of Vzz. These counts move charge from anions to cations, so they compare only between sites with like neighbours, and to about 0.03 electron. A positive imbalance makes Vzz more positive, but uneven p orbitals, which aren't counted, often outweigh it.", "The isomer shift is against Ir metal, from the density at the nucleus by a straight line that is fitted to the measured shifts of 7 sites. So few sites make the known error itself unsure, and five of them are complex ions, which we calculated in salts of our own choice."]}, "run_times": {"this_property": ["r²SCAN single point with electric field gradients (10 atoms, 1,960 k-points): 60 s on 4 vCPUs (Intel Xeon).", "r²SCAN single point with electric field gradients on a coarser k-mesh as a check (10 atoms, 968 k-points): 94 s on 4 vCPUs (Intel Xeon).", "r²SCAN single point (10 atoms, 432 k-points): 31 s on 4 vCPUs (AMD EPYC).", "Together these used 12 vCPU-minutes."]}}